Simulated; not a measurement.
{"series": "Protons in whole cells of amorphous In–Ga–Zn oxides in which Zn is 2/3 of the cations", "what_changes": "how much of the rest is Ga, in place of In, and the rate of cooling where the members' names differ in it", "about": "These values are gathered from the members' own records, and the series may have further members that aren't given here. A pair of members is compared in the methods that have both. The methods disagree on it if two put it in opposite orders, each by more than any stated margin, and it's otherwise too close to tell if one is within that margin. Signs are counted likewise. A percentage is null where the mean size is within the margin. Agreement between methods doesn't show that they're right.", "quantities": [{"quantity": "the mean over cells of the level (+1/−1) between a cell's lowest forms, with H⁻ alone at −1, from the conduction edge, in eV", "methods_and_checks": ["Plane-wave PAW DFT, in periodic amorphous cells of about 72 metal atoms that a learned potential quenched and r²SCAN relaxed. r²SCAN found the structures, and the hybrids are single points there. DD-PBE0 has 1/ε∞ of exact exchange, and HISS is a double range-separated hybrid. \"HSE06, relaxed\" is no single point, but has each structure converged again in HSE06. The hybrids ran only at each cell's weightiest sites and saddles, of which there are mostly 10 to 25. The film wasn't annealed about the proton. At −1, H may be H⁻ on metal, or a hydroxyl beside two electrons that metals trap, which in In–Ga–Zn oxides is usually the lower. The methods share their cells, so they can agree on a difference that is only the cells' scatter, and the margin is only about one standard error of a difference. A formation energy has the Fermi level at the same method's conduction edge, with the atoms at rest, counts O from ½O₂ and H from ½H₂, and has Kumagai and Oba's correction for a charge's images, as the mean over the cell's converged structures at that charge. The level is the Fermi level at which the lowest forms that were found at the two charges tie, wherever they lie in the cell. It's counted from that edge, so one in the gap is negative. We found no measured thermodynamic level or formation energy of this defect in an amorphous film, so those and their trends with composition are unchecked. r²SCAN and HSE06 make H a shallow donor in crystalline ZnO, In₂O₃ and β-Ga₂O₃, as H or muonium is observed to be, while DD-PBE0 and HISS put its (+1/−1) level 0.3 eV under β-Ga₂O₃'s conduction edge. In dense amorphous InGaZnO₄ each method makes the lowest H⁺ stabler than the lowest H⁻ up to the conduction edge, in all eight cells, and in HSE06 no neutral atom was stable at any of 58 sites, as measured carriers and muons imply. A hydroxyl beside two trapped electrons, which was searched after that check, is stabler than the cell's lowest H⁺ at the edge in one of them in DD-PBE0 and HISS, and in none in r²SCAN or HSE06. With no bar set, H⁻'s filled level there (at the 50 or so sites where it stood out from the valence band) was on average 27% shallower in HSE06 than a measured state that grows with H but may be OH's, and 3 to 6% deeper in HISS and DD-PBE0. Five of hydrogen's harmonic wavenumbers in crystalline ZnO and In₂O₃ were 5.3% from measured ones in r²SCAN (root mean square, with the stretches' anharmonicity taken out), which just misses our bar of 5%. HSE06's gap of amorphous InGaZnO₄ is 21% under measured ones, and DD-PBE0's and HISS's are 8 to 9% over."], "members": [{"member": "In:Ga:Zn = 1:0:2, cooled at 10 K/ps", "note": "7 cells have it, and the standard error is about 0.04.", "r²SCAN": 1.24, "HSE06": 1.09, "DD-PBE0": 0.79, "HISS": 0.74, "HSE06, relaxed": 1.06}, {"member": "In:Ga:Zn = 1:1:4, cooled at 10 K/ps", "note": "6 cells have it, and the standard error is about 0.06.", "r²SCAN": 0.95, "HSE06": 0.78, "DD-PBE0": 0.4, "HISS": 0.47, "HSE06, relaxed": 0.76}, {"member": "In:Ga:Zn = 0:1:2, cooled at 30 K/ps", "note": "7 cells have it, and the standard error is about 0.08.", "r²SCAN": 0.62, "HSE06": 0.41, "DD-PBE0": -0.09, "HISS": 0.08, "HSE06, relaxed": 0.39}], "agreement": {"margin": 0.12, "all methods": {"on_each_member's_sign": {"agree": 2, "disagree": 0, "too_close_to_tell": 1}, "on_each_pair's_order": {"agree": 3, "disagree": 0}}, "HSE06 against r²SCAN": {"on_each_member's_sign": {"agree": 3, "disagree": 0}, "on_each_pair's_order": {"agree": 3, "disagree": 0}, "mean_difference": -0.177, "mean_absolute_difference_as_percent_of_the_mean_size": 18.9, "mean_absolute_difference_in_changes_between_members_as_percent_of_their_mean_size": 9.7}, "DD-PBE0 against r²SCAN": {"on_each_member's_sign": {"agree": 2, "disagree": 0, "too_close_to_tell": 1}, "on_each_pair's_order": {"agree": 3, "disagree": 0}, "mean_difference": -0.57, "mean_absolute_difference_as_percent_of_the_mean_size": 60.9, "mean_absolute_difference_in_changes_between_members_as_percent_of_their_mean_size": 41.9}, "HISS against r²SCAN": {"on_each_member's_sign": {"agree": 2, "disagree": 0, "too_close_to_tell": 1}, "on_each_pair's_order": {"agree": 3, "disagree": 0}, "mean_difference": -0.507, "mean_absolute_difference_as_percent_of_the_mean_size": 54.1, "mean_absolute_difference_in_changes_between_members_as_percent_of_their_mean_size": 9.7}, "HSE06, relaxed against r²SCAN": {"on_each_member's_sign": {"agree": 3, "disagree": 0}, "on_each_pair's_order": {"agree": 3, "disagree": 0}, "mean_difference": -0.2, "mean_absolute_difference_as_percent_of_the_mean_size": 21.4, "mean_absolute_difference_in_changes_between_members_as_percent_of_their_mean_size": 8.1}}}, {"quantity": "the mean over cells of the level (+1/−1) between a cell's lowest forms, with the lower of H⁻ and a hydroxyl beside two trapped electrons, from the conduction edge, in eV", "methods_and_checks": ["Plane-wave PAW DFT, in periodic amorphous cells of about 72 metal atoms that a learned potential quenched and r²SCAN relaxed. r²SCAN found the structures, and the hybrids are single points there. DD-PBE0 has 1/ε∞ of exact exchange, and HISS is a double range-separated hybrid. \"HSE06, relaxed\" is no single point, but has each structure converged again in HSE06. The hybrids ran only at each cell's weightiest sites and saddles, of which there are mostly 10 to 25. The film wasn't annealed about the proton. At −1, H may be H⁻ on metal, or a hydroxyl beside two electrons that metals trap, which in In–Ga–Zn oxides is usually the lower. The methods share their cells, so they can agree on a difference that is only the cells' scatter, and the margin is only about one standard error of a difference. A formation energy has the Fermi level at the same method's conduction edge, with the atoms at rest, counts O from ½O₂ and H from ½H₂, and has Kumagai and Oba's correction for a charge's images, as the mean over the cell's converged structures at that charge. The level is the Fermi level at which the lowest forms that were found at the two charges tie, wherever they lie in the cell. It's counted from that edge, so one in the gap is negative. At −1, H was also searched throughout the cell as a hydroxyl beside two electrons that metals trap, mostly by drawing two metals together as the O between them made way. That search was at (¼, ¼, ¼), and passed over any form whose undoing left the glass itself lower. Each such form has its own correction for images. It had no hops, so how fast it arises is unknown. We found no measured thermodynamic level or formation energy of this defect in an amorphous film, so those and their trends with composition are unchecked. r²SCAN and HSE06 make H a shallow donor in crystalline ZnO, In₂O₃ and β-Ga₂O₃, as H or muonium is observed to be, while DD-PBE0 and HISS put its (+1/−1) level 0.3 eV under β-Ga₂O₃'s conduction edge. In dense amorphous InGaZnO₄ each method makes the lowest H⁺ stabler than the lowest H⁻ up to the conduction edge, in all eight cells, and in HSE06 no neutral atom was stable at any of 58 sites, as measured carriers and muons imply. A hydroxyl beside two trapped electrons, which was searched after that check, is stabler than the cell's lowest H⁺ at the edge in one of them in DD-PBE0 and HISS, and in none in r²SCAN or HSE06. With no bar set, H⁻'s filled level there (at the 50 or so sites where it stood out from the valence band) was on average 27% shallower in HSE06 than a measured state that grows with H but may be OH's, and 3 to 6% deeper in HISS and DD-PBE0. Five of hydrogen's harmonic wavenumbers in crystalline ZnO and In₂O₃ were 5.3% from measured ones in r²SCAN (root mean square, with the stretches' anharmonicity taken out), which just misses our bar of 5%. HSE06's gap of amorphous InGaZnO₄ is 21% under measured ones, and DD-PBE0's and HISS's are 8 to 9% over."], "members": [{"member": "In:Ga:Zn = 1:0:2, cooled at 10 K/ps", "note": "7 cells have it, and the standard error is about 0.04. In 6 of those cells it rests on a trap that is shallow in r²SCAN, and half or more of such forms ionised in a larger cell.", "r²SCAN": 0.98, "HSE06": 0.79, "DD-PBE0": 0.49, "HISS": 0.47, "HSE06, relaxed": 0.75}, {"member": "In:Ga:Zn = 1:1:4, cooled at 10 K/ps", "note": "6 cells have it, and the standard error is about 0.12. In 4 of those cells it rests on a trap that is shallow in r²SCAN, and half or more of such forms ionised in a larger cell.", "r²SCAN": 0.73, "HSE06": 0.53, "DD-PBE0": 0.16, "HISS": 0.29, "HSE06, relaxed": 0.51}, {"member": "In:Ga:Zn = 0:1:2, cooled at 30 K/ps", "note": "7 cells have it, and the standard error is about 0.08.", "r²SCAN": 0.58, "HSE06": 0.38, "DD-PBE0": -0.11, "HISS": 0.07, "HSE06, relaxed": 0.36}], "agreement": {"margin": 0.17, "all methods": {"on_each_member's_sign": {"agree": 1, "disagree": 0, "too_close_to_tell": 2}, "on_each_pair's_order": {"agree": 2, "disagree": 0, "too_close_to_tell": 1}}, "HSE06 against r²SCAN": {"on_each_member's_sign": {"agree": 3, "disagree": 0}, "on_each_pair's_order": {"agree": 2, "disagree": 0, "too_close_to_tell": 1}, "mean_difference": -0.197, "mean_absolute_difference_as_percent_of_the_mean_size": 25.8, "mean_absolute_difference_in_changes_between_members_as_percent_of_their_mean_size": 2.5}, "DD-PBE0 against r²SCAN": {"on_each_member's_sign": {"agree": 1, "disagree": 0, "too_close_to_tell": 2}, "on_each_pair's_order": {"agree": 2, "disagree": 0, "too_close_to_tell": 1}, "mean_difference": -0.583, "mean_absolute_difference_as_percent_of_the_mean_size": 76.4, "mean_absolute_difference_in_changes_between_members_as_percent_of_their_mean_size": 50.0}, "HISS against r²SCAN": {"on_each_member's_sign": {"agree": 2, "disagree": 0, "too_close_to_tell": 1}, "on_each_pair's_order": {"agree": 2, "disagree": 0, "too_close_to_tell": 1}, "mean_difference": -0.487, "mean_absolute_difference_as_percent_of_the_mean_size": 63.8, "mean_absolute_difference_in_changes_between_members_as_percent_of_their_mean_size": 17.5}, "HSE06, relaxed against r²SCAN": {"on_each_member's_sign": {"agree": 3, "disagree": 0}, "on_each_pair's_order": {"agree": 2, "disagree": 0, "too_close_to_tell": 1}, "mean_difference": -0.223, "mean_absolute_difference_as_percent_of_the_mean_size": 29.3, "mean_absolute_difference_in_changes_between_members_as_percent_of_their_mean_size": 2.5}}}, {"quantity": "the mean over cells of a cell's lowest formation energy at charge +1, with the Fermi level at the conduction edge, in eV", "methods_and_checks": ["Plane-wave PAW DFT, in periodic amorphous cells of about 72 metal atoms that a learned potential quenched and r²SCAN relaxed. r²SCAN found the structures, and the hybrids are single points there. DD-PBE0 has 1/ε∞ of exact exchange, and HISS is a double range-separated hybrid. \"HSE06, relaxed\" is no single point, but has each structure converged again in HSE06. The hybrids ran only at each cell's weightiest sites and saddles, of which there are mostly 10 to 25. The film wasn't annealed about the proton. At −1, H may be H⁻ on metal, or a hydroxyl beside two electrons that metals trap, which in In–Ga–Zn oxides is usually the lower. The methods share their cells, so they can agree on a difference that is only the cells' scatter, and the margin is only about one standard error of a difference. A formation energy has the Fermi level at the same method's conduction edge, with the atoms at rest, counts O from ½O₂ and H from ½H₂, and has Kumagai and Oba's correction for a charge's images, as the mean over the cell's converged structures at that charge. The level is the Fermi level at which the lowest forms that were found at the two charges tie, wherever they lie in the cell. It's counted from that edge, so one in the gap is negative. We found no measured thermodynamic level or formation energy of this defect in an amorphous film, so those and their trends with composition are unchecked. r²SCAN and HSE06 make H a shallow donor in crystalline ZnO, In₂O₃ and β-Ga₂O₃, as H or muonium is observed to be, while DD-PBE0 and HISS put its (+1/−1) level 0.3 eV under β-Ga₂O₃'s conduction edge. In dense amorphous InGaZnO₄ each method makes the lowest H⁺ stabler than the lowest H⁻ up to the conduction edge, in all eight cells, and in HSE06 no neutral atom was stable at any of 58 sites, as measured carriers and muons imply. A hydroxyl beside two trapped electrons, which was searched after that check, is stabler than the cell's lowest H⁺ at the edge in one of them in DD-PBE0 and HISS, and in none in r²SCAN or HSE06. With no bar set, H⁻'s filled level there (at the 50 or so sites where it stood out from the valence band) was on average 27% shallower in HSE06 than a measured state that grows with H but may be OH's, and 3 to 6% deeper in HISS and DD-PBE0. Five of hydrogen's harmonic wavenumbers in crystalline ZnO and In₂O₃ were 5.3% from measured ones in r²SCAN (root mean square, with the stretches' anharmonicity taken out), which just misses our bar of 5%. HSE06's gap of amorphous InGaZnO₄ is 21% under measured ones, and DD-PBE0's and HISS's are 8 to 9% over."], "members": [{"member": "In:Ga:Zn = 1:0:2, cooled at 10 K/ps", "note": "7 cells have it, and the standard error is about 0.05.", "r²SCAN": -1.45, "HSE06": -1.3, "DD-PBE0": -1.0, "HISS": -1.01, "HSE06, relaxed": -1.26}, {"member": "In:Ga:Zn = 1:1:4, cooled at 10 K/ps", "note": "6 cells have it, and the standard error is about 0.06.", "r²SCAN": -1.13, "HSE06": -0.99, "DD-PBE0": -0.62, "HISS": -0.78, "HSE06, relaxed": -0.97}, {"member": "In:Ga:Zn = 0:1:2, cooled at 30 K/ps", "note": "7 cells have it, and the standard error is about 0.09.", "r²SCAN": -0.95, "HSE06": -0.73, "DD-PBE0": -0.26, "HISS": -0.48, "HSE06, relaxed": -0.71}], "agreement": {"margin": 0.12, "all methods": {"on_each_member's_sign": {"agree": 3, "disagree": 0}, "on_each_pair's_order": {"agree": 3, "disagree": 0}}, "HSE06 against r²SCAN": {"on_each_member's_sign": {"agree": 3, "disagree": 0}, "on_each_pair's_order": {"agree": 3, "disagree": 0}, "mean_difference": 0.17, "mean_absolute_difference_as_percent_of_the_mean_size": 14.4, "mean_absolute_difference_in_changes_between_members_as_percent_of_their_mean_size": 16.0}, "DD-PBE0 against r²SCAN": {"on_each_member's_sign": {"agree": 3, "disagree": 0}, "on_each_pair's_order": {"agree": 3, "disagree": 0}, "mean_difference": 0.55, "mean_absolute_difference_as_percent_of_the_mean_size": 46.7, "mean_absolute_difference_in_changes_between_members_as_percent_of_their_mean_size": 48.0}, "HISS against r²SCAN": {"on_each_member's_sign": {"agree": 3, "disagree": 0}, "on_each_pair's_order": {"agree": 3, "disagree": 0}, "mean_difference": 0.42, "mean_absolute_difference_as_percent_of_the_mean_size": 35.7, "mean_absolute_difference_in_changes_between_members_as_percent_of_their_mean_size": 24.0}, "HSE06, relaxed against r²SCAN": {"on_each_member's_sign": {"agree": 3, "disagree": 0}, "on_each_pair's_order": {"agree": 3, "disagree": 0}, "mean_difference": 0.197, "mean_absolute_difference_as_percent_of_the_mean_size": 16.7, "mean_absolute_difference_in_changes_between_members_as_percent_of_their_mean_size": 16.0}}}, {"quantity": "the mean over cells of a cell's lowest formation energy at charge −1 as H⁻, with the Fermi level at the conduction edge, in eV", "methods_and_checks": ["Plane-wave PAW DFT, in periodic amorphous cells of about 72 metal atoms that a learned potential quenched and r²SCAN relaxed. r²SCAN found the structures, and the hybrids are single points there. DD-PBE0 has 1/ε∞ of exact exchange, and HISS is a double range-separated hybrid. \"HSE06, relaxed\" is no single point, but has each structure converged again in HSE06. The hybrids ran only at each cell's weightiest sites and saddles, of which there are mostly 10 to 25. The film wasn't annealed about the proton. At −1, H may be H⁻ on metal, or a hydroxyl beside two electrons that metals trap, which in In–Ga–Zn oxides is usually the lower. The methods share their cells, so they can agree on a difference that is only the cells' scatter, and the margin is only about one standard error of a difference. A formation energy has the Fermi level at the same method's conduction edge, with the atoms at rest, counts O from ½O₂ and H from ½H₂, and has Kumagai and Oba's correction for a charge's images, as the mean over the cell's converged structures at that charge. The level is the Fermi level at which the lowest forms that were found at the two charges tie, wherever they lie in the cell. It's counted from that edge, so one in the gap is negative. We found no measured thermodynamic level or formation energy of this defect in an amorphous film, so those and their trends with composition are unchecked. r²SCAN and HSE06 make H a shallow donor in crystalline ZnO, In₂O₃ and β-Ga₂O₃, as H or muonium is observed to be, while DD-PBE0 and HISS put its (+1/−1) level 0.3 eV under β-Ga₂O₃'s conduction edge. In dense amorphous InGaZnO₄ each method makes the lowest H⁺ stabler than the lowest H⁻ up to the conduction edge, in all eight cells, and in HSE06 no neutral atom was stable at any of 58 sites, as measured carriers and muons imply. A hydroxyl beside two trapped electrons, which was searched after that check, is stabler than the cell's lowest H⁺ at the edge in one of them in DD-PBE0 and HISS, and in none in r²SCAN or HSE06. With no bar set, H⁻'s filled level there (at the 50 or so sites where it stood out from the valence band) was on average 27% shallower in HSE06 than a measured state that grows with H but may be OH's, and 3 to 6% deeper in HISS and DD-PBE0. Five of hydrogen's harmonic wavenumbers in crystalline ZnO and In₂O₃ were 5.3% from measured ones in r²SCAN (root mean square, with the stretches' anharmonicity taken out), which just misses our bar of 5%. HSE06's gap of amorphous InGaZnO₄ is 21% under measured ones, and DD-PBE0's and HISS's are 8 to 9% over."], "members": [{"member": "In:Ga:Zn = 1:0:2, cooled at 10 K/ps", "note": "7 cells have it, and the standard error is about 0.05.", "r²SCAN": 1.03, "HSE06": 0.88, "DD-PBE0": 0.57, "HISS": 0.46, "HSE06, relaxed": 0.85}, {"member": "In:Ga:Zn = 1:1:4, cooled at 10 K/ps", "note": "6 cells have it, and the standard error is about 0.09.", "r²SCAN": 0.77, "HSE06": 0.58, "DD-PBE0": 0.18, "HISS": 0.16, "HSE06, relaxed": 0.55}, {"member": "In:Ga:Zn = 0:1:2, cooled at 30 K/ps", "note": "7 cells have it, and the standard error is about 0.10.", "r²SCAN": 0.29, "HSE06": 0.09, "DD-PBE0": -0.43, "HISS": -0.32, "HSE06, relaxed": 0.08}], "agreement": {"margin": 0.14, "all methods": {"on_each_member's_sign": {"agree": 2, "disagree": 1}, "on_each_pair's_order": {"agree": 3, "disagree": 0}}, "HSE06 against r²SCAN": {"on_each_member's_sign": {"agree": 2, "disagree": 0, "too_close_to_tell": 1}, "on_each_pair's_order": {"agree": 3, "disagree": 0}, "mean_difference": -0.18, "mean_absolute_difference_as_percent_of_the_mean_size": 25.8, "mean_absolute_difference_in_changes_between_members_as_percent_of_their_mean_size": 6.8}, "DD-PBE0 against r²SCAN": {"on_each_member's_sign": {"agree": 2, "disagree": 1}, "on_each_pair's_order": {"agree": 3, "disagree": 0}, "mean_difference": -0.59, "mean_absolute_difference_as_percent_of_the_mean_size": 84.7, "mean_absolute_difference_in_changes_between_members_as_percent_of_their_mean_size": 35.1}, "HISS against r²SCAN": {"on_each_member's_sign": {"agree": 2, "disagree": 1}, "on_each_pair's_order": {"agree": 3, "disagree": 0}, "mean_difference": -0.597, "mean_absolute_difference_as_percent_of_the_mean_size": 85.6, "mean_absolute_difference_in_changes_between_members_as_percent_of_their_mean_size": 5.4}, "HSE06, relaxed against r²SCAN": {"on_each_member's_sign": {"agree": 2, "disagree": 0, "too_close_to_tell": 1}, "on_each_pair's_order": {"agree": 3, "disagree": 0}, "mean_difference": -0.203, "mean_absolute_difference_as_percent_of_the_mean_size": 29.2, "mean_absolute_difference_in_changes_between_members_as_percent_of_their_mean_size": 5.4}}}, {"quantity": "the mean over cells of the long-range barrier at charge +1, in eV", "methods_and_checks": ["Plane-wave PAW DFT, in periodic amorphous cells of about 72 metal atoms that a learned potential quenched and r²SCAN relaxed. r²SCAN found the structures, and the hybrids are single points there. DD-PBE0 has 1/ε∞ of exact exchange, and HISS is a double range-separated hybrid. \"HSE06, relaxed\" is no single point, but has each structure converged again in HSE06. The hybrids ran only at each cell's weightiest sites and saddles, of which there are mostly 10 to 25. The film wasn't annealed about the proton. At −1, H may be H⁻ on metal, or a hydroxyl beside two electrons that metals trap, which in In–Ga–Zn oxides is usually the lower. The methods share their cells, so they can agree on a difference that is only the cells' scatter, and the margin is only about one standard error of a difference. D is the diffusivity of one defect of charge +1 on a cell's network of hops, and the barrier is that of the lowest way across it. D at the edge is for the Fermi level at the conduction edge, if the proton freely becomes the cell's lowest hydride or, where that was searched, its lowest hydroxyl beside two trapped electrons, which are assumed not to move. It counts H's own three modes in each. A hydride can in fact hop, which may raise it by several decades where the (+1/−1) level is in the gap, while a lower form at −1 would lower it. For H⁺ in crystalline In₂O₃, HSE06's diffusivity at 450 °C was 6 times the measured one, within our bar of 30 times, but its activation energy was 44% (0.21 eV) too high, which misses our bar of 25%. In amorphous InGaZnO₄, HSE06's diffusivity (a geometric mean of eight cells) was off from four measured ones by a factor of 12 (from the logarithms' root mean square), within the bar of 30, being about 12 times too low at 100 °C and 19 times too high at 400. Its activation energy was 54% (0.44 eV) over the slope through those four, which misses the bar of 25%, and the other methods' were 46 to 68% over. The search was widened after the first comparison, in which HSE06 had a factor of 14 and 61%. The four are from one study, by way of a later paper's figure, of films rich in H whose ratio we took to be 1:1:1, and don't lie on one line: deuterium's slope up to 200 °C is 0.89 eV, and H's from 300 °C is 1.29. In crystalline ZnO, where we set no bar as measured slopes disagree, HSE06's diffusivity at 300 °C was about 85 times two measured ones, which traps may lower. Models of films' anneals and transistors' drift that were built on like calculations have missed their tests against measurements."], "members": [{"member": "In:Ga:Zn = 1:0:2, cooled at 10 K/ps", "note": "7 cells have it, and the standard error is about 0.06.", "r²SCAN": 1.23, "HSE06": 1.27, "DD-PBE0": 1.27, "HISS": 1.34, "HSE06, relaxed": 1.26}, {"member": "In:Ga:Zn = 1:1:4, cooled at 10 K/ps", "note": "6 cells have it, and the standard error is about 0.04.", "r²SCAN": 1.14, "HSE06": 1.22, "DD-PBE0": 1.24, "HISS": 1.4, "HSE06, relaxed": 1.23}, {"member": "In:Ga:Zn = 0:1:2, cooled at 30 K/ps", "note": "7 cells have it, and the standard error is about 0.06.", "r²SCAN": 1.33, "HSE06": 1.38, "DD-PBE0": 1.42, "HISS": 1.52, "HSE06, relaxed": 1.38}], "agreement": {"margin": 0.09, "all methods": {"on_each_member's_sign": {"agree": 3, "disagree": 0}, "on_each_pair's_order": {"agree": 2, "disagree": 0, "too_close_to_tell": 1}}, "HSE06 against r²SCAN": {"on_each_member's_sign": {"agree": 3, "disagree": 0}, "on_each_pair's_order": {"agree": 2, "disagree": 0, "too_close_to_tell": 1}, "mean_difference": 0.0567, "mean_absolute_difference_as_percent_of_the_mean_size": 4.6, "mean_absolute_difference_in_changes_between_members_as_percent_of_their_mean_size": 21.1}, "DD-PBE0 against r²SCAN": {"on_each_member's_sign": {"agree": 3, "disagree": 0}, "on_each_pair's_order": {"agree": 2, "disagree": 0, "too_close_to_tell": 1}, "mean_difference": 0.0767, "mean_absolute_difference_as_percent_of_the_mean_size": 6.2, "mean_absolute_difference_in_changes_between_members_as_percent_of_their_mean_size": 31.6}, "HISS against r²SCAN": {"on_each_member's_sign": {"agree": 3, "disagree": 0}, "on_each_pair's_order": {"agree": 2, "disagree": 0, "too_close_to_tell": 1}, "mean_difference": 0.187, "mean_absolute_difference_as_percent_of_the_mean_size": 15.1, "mean_absolute_difference_in_changes_between_members_as_percent_of_their_mean_size": 78.9}, "HSE06, relaxed against r²SCAN": {"on_each_member's_sign": {"agree": 3, "disagree": 0}, "on_each_pair's_order": {"agree": 2, "disagree": 0, "too_close_to_tell": 1}, "mean_difference": 0.0567, "mean_absolute_difference_as_percent_of_the_mean_size": 4.6, "mean_absolute_difference_in_changes_between_members_as_percent_of_their_mean_size": 31.6}}}, {"quantity": "the mean over cells of the formation energy at charge +1 at the top of the lowest way of hops across a cell, with the Fermi level at the conduction edge, in eV", "methods_and_checks": ["Plane-wave PAW DFT, in periodic amorphous cells of about 72 metal atoms that a learned potential quenched and r²SCAN relaxed. r²SCAN found the structures, and the hybrids are single points there. DD-PBE0 has 1/ε∞ of exact exchange, and HISS is a double range-separated hybrid. \"HSE06, relaxed\" is no single point, but has each structure converged again in HSE06. The hybrids ran only at each cell's weightiest sites and saddles, of which there are mostly 10 to 25. The film wasn't annealed about the proton. At −1, H may be H⁻ on metal, or a hydroxyl beside two electrons that metals trap, which in In–Ga–Zn oxides is usually the lower. The methods share their cells, so they can agree on a difference that is only the cells' scatter, and the margin is only about one standard error of a difference. A formation energy has the Fermi level at the same method's conduction edge, with the atoms at rest, counts O from ½O₂ and H from ½H₂, and has Kumagai and Oba's correction for a charge's images, as the mean over the cell's converged structures at that charge. The level is the Fermi level at which the lowest forms that were found at the two charges tie, wherever they lie in the cell. It's counted from that edge, so one in the gap is negative. For H⁺ in crystalline In₂O₃, HSE06's diffusivity at 450 °C was 6 times the measured one, within our bar of 30 times, but its activation energy was 44% (0.21 eV) too high, which misses our bar of 25%. In amorphous InGaZnO₄, HSE06's diffusivity (a geometric mean of eight cells) was off from four measured ones by a factor of 12 (from the logarithms' root mean square), within the bar of 30, being about 12 times too low at 100 °C and 19 times too high at 400. Its activation energy was 54% (0.44 eV) over the slope through those four, which misses the bar of 25%, and the other methods' were 46 to 68% over. The search was widened after the first comparison, in which HSE06 had a factor of 14 and 61%. The four are from one study, by way of a later paper's figure, of films rich in H whose ratio we took to be 1:1:1, and don't lie on one line: deuterium's slope up to 200 °C is 0.89 eV, and H's from 300 °C is 1.29. In crystalline ZnO, where we set no bar as measured slopes disagree, HSE06's diffusivity at 300 °C was about 85 times two measured ones, which traps may lower. Models of films' anneals and transistors' drift that were built on like calculations have missed their tests against measurements."], "members": [{"member": "In:Ga:Zn = 1:0:2, cooled at 10 K/ps", "note": "7 cells have it, and the standard error is about 0.05.", "r²SCAN": -0.22, "HSE06": -0.03, "DD-PBE0": 0.27, "HISS": 0.32, "HSE06, relaxed": 0.0}, {"member": "In:Ga:Zn = 1:1:4, cooled at 10 K/ps", "note": "6 cells have it, and the standard error is about 0.05.", "r²SCAN": 0.01, "HSE06": 0.23, "DD-PBE0": 0.62, "HISS": 0.63, "HSE06, relaxed": 0.26}, {"member": "In:Ga:Zn = 0:1:2, cooled at 30 K/ps", "note": "7 cells have it, and the standard error is about 0.04.", "r²SCAN": 0.38, "HSE06": 0.66, "DD-PBE0": 1.17, "HISS": 1.04, "HSE06, relaxed": 0.67}], "agreement": {"margin": 0.07, "all methods": {"on_each_member's_sign": {"agree": 1, "disagree": 1, "too_close_to_tell": 1}, "on_each_pair's_order": {"agree": 3, "disagree": 0}}, "HSE06 against r²SCAN": {"on_each_member's_sign": {"agree": 1, "disagree": 0, "too_close_to_tell": 2}, "on_each_pair's_order": {"agree": 3, "disagree": 0}, "mean_difference": 0.23, "mean_absolute_difference_as_percent_of_the_mean_size": 113.1, "mean_absolute_difference_in_changes_between_members_as_percent_of_their_mean_size": 15.0}, "DD-PBE0 against r²SCAN": {"on_each_member's_sign": {"agree": 1, "disagree": 1, "too_close_to_tell": 1}, "on_each_pair's_order": {"agree": 3, "disagree": 0}, "mean_difference": 0.63, "mean_absolute_difference_as_percent_of_the_mean_size": 309.8, "mean_absolute_difference_in_changes_between_members_as_percent_of_their_mean_size": 50.0}, "HISS against r²SCAN": {"on_each_member's_sign": {"agree": 1, "disagree": 1, "too_close_to_tell": 1}, "on_each_pair's_order": {"agree": 3, "disagree": 0}, "mean_difference": 0.607, "mean_absolute_difference_as_percent_of_the_mean_size": 298.4, "mean_absolute_difference_in_changes_between_members_as_percent_of_their_mean_size": 20.0}, "HSE06, relaxed against r²SCAN": {"on_each_member's_sign": {"agree": 1, "disagree": 0, "too_close_to_tell": 2}, "on_each_pair's_order": {"agree": 3, "disagree": 0}, "mean_difference": 0.253, "mean_absolute_difference_as_percent_of_the_mean_size": 124.6, "mean_absolute_difference_in_changes_between_members_as_percent_of_their_mean_size": 11.7}}}, {"quantity": "the mean over cells of log10 of D, in cm²/s, at 300 °C", "methods_and_checks": ["Plane-wave PAW DFT, in periodic amorphous cells of about 72 metal atoms that a learned potential quenched and r²SCAN relaxed. r²SCAN found the structures, and the hybrids are single points there. DD-PBE0 has 1/ε∞ of exact exchange, and HISS is a double range-separated hybrid. \"HSE06, relaxed\" is no single point, but has each structure converged again in HSE06. The hybrids ran only at each cell's weightiest sites and saddles, of which there are mostly 10 to 25. The film wasn't annealed about the proton. At −1, H may be H⁻ on metal, or a hydroxyl beside two electrons that metals trap, which in In–Ga–Zn oxides is usually the lower. The methods share their cells, so they can agree on a difference that is only the cells' scatter, and the margin is only about one standard error of a difference. D is the diffusivity of one defect of charge +1 on a cell's network of hops, and the barrier is that of the lowest way across it. D at the edge is for the Fermi level at the conduction edge, if the proton freely becomes the cell's lowest hydride or, where that was searched, its lowest hydroxyl beside two trapped electrons, which are assumed not to move. It counts H's own three modes in each. A hydride can in fact hop, which may raise it by several decades where the (+1/−1) level is in the gap, while a lower form at −1 would lower it. For H⁺ in crystalline In₂O₃, HSE06's diffusivity at 450 °C was 6 times the measured one, within our bar of 30 times, but its activation energy was 44% (0.21 eV) too high, which misses our bar of 25%. In amorphous InGaZnO₄, HSE06's diffusivity (a geometric mean of eight cells) was off from four measured ones by a factor of 12 (from the logarithms' root mean square), within the bar of 30, being about 12 times too low at 100 °C and 19 times too high at 400. Its activation energy was 54% (0.44 eV) over the slope through those four, which misses the bar of 25%, and the other methods' were 46 to 68% over. The search was widened after the first comparison, in which HSE06 had a factor of 14 and 61%. The four are from one study, by way of a later paper's figure, of films rich in H whose ratio we took to be 1:1:1, and don't lie on one line: deuterium's slope up to 200 °C is 0.89 eV, and H's from 300 °C is 1.29. In crystalline ZnO, where we set no bar as measured slopes disagree, HSE06's diffusivity at 300 °C was about 85 times two measured ones, which traps may lower. Models of films' anneals and transistors' drift that were built on like calculations have missed their tests against measurements."], "members": [{"member": "In:Ga:Zn = 1:0:2, cooled at 10 K/ps", "note": "7 cells have it, and the standard error is about 0.3.", "r²SCAN": -11.4, "HSE06": -11.5, "DD-PBE0": -11.5, "HISS": -11.9, "HSE06, relaxed": -11.5}, {"member": "In:Ga:Zn = 1:1:4, cooled at 10 K/ps", "note": "6 cells have it, and the standard error is about 0.3.", "r²SCAN": -10.7, "HSE06": -11.1, "DD-PBE0": -11.2, "HISS": -12.4, "HSE06, relaxed": -11.1}, {"member": "In:Ga:Zn = 0:1:2, cooled at 30 K/ps", "note": "7 cells have it, and the standard error is about 0.6.", "r²SCAN": -12.4, "HSE06": -12.8, "DD-PBE0": -13.0, "HISS": -13.7, "HSE06, relaxed": -12.8}], "agreement": {"margin": 0.81, "all methods": {"on_each_member's_sign": {"agree": 3, "disagree": 0}, "on_each_pair's_order": {"agree": 2, "disagree": 0, "too_close_to_tell": 1}}, "HSE06 against r²SCAN": {"on_each_member's_sign": {"agree": 3, "disagree": 0}, "on_each_pair's_order": {"agree": 2, "disagree": 0, "too_close_to_tell": 1}, "mean_difference": -0.3, "mean_absolute_difference_as_percent_of_the_mean_size": 2.6, "mean_absolute_difference_in_changes_between_members_as_percent_of_their_mean_size": 17.6}, "DD-PBE0 against r²SCAN": {"on_each_member's_sign": {"agree": 3, "disagree": 0}, "on_each_pair's_order": {"agree": 2, "disagree": 0, "too_close_to_tell": 1}, "mean_difference": -0.4, "mean_absolute_difference_as_percent_of_the_mean_size": 3.5, "mean_absolute_difference_in_changes_between_members_as_percent_of_their_mean_size": 29.4}, "HISS against r²SCAN": {"on_each_member's_sign": {"agree": 3, "disagree": 0}, "on_each_pair's_order": {"agree": 2, "disagree": 0, "too_close_to_tell": 1}, "mean_difference": -1.17, "mean_absolute_difference_as_percent_of_the_mean_size": 10.1, "mean_absolute_difference_in_changes_between_members_as_percent_of_their_mean_size": 70.6}, "HSE06, relaxed against r²SCAN": {"on_each_member's_sign": {"agree": 3, "disagree": 0}, "on_each_pair's_order": {"agree": 2, "disagree": 0, "too_close_to_tell": 1}, "mean_difference": -0.3, "mean_absolute_difference_as_percent_of_the_mean_size": 2.6, "mean_absolute_difference_in_changes_between_members_as_percent_of_their_mean_size": 17.6}}}, {"quantity": "the mean over cells of log10 of D at the edge, in cm²/s, at 300 °C", "methods_and_checks": ["Plane-wave PAW DFT, in periodic amorphous cells of about 72 metal atoms that a learned potential quenched and r²SCAN relaxed. r²SCAN found the structures, and the hybrids are single points there. DD-PBE0 has 1/ε∞ of exact exchange, and HISS is a double range-separated hybrid. \"HSE06, relaxed\" is no single point, but has each structure converged again in HSE06. The hybrids ran only at each cell's weightiest sites and saddles, of which there are mostly 10 to 25. The film wasn't annealed about the proton. At −1, H may be H⁻ on metal, or a hydroxyl beside two electrons that metals trap, which in In–Ga–Zn oxides is usually the lower. The methods share their cells, so they can agree on a difference that is only the cells' scatter, and the margin is only about one standard error of a difference. D is the diffusivity of one defect of charge +1 on a cell's network of hops, and the barrier is that of the lowest way across it. D at the edge is for the Fermi level at the conduction edge, if the proton freely becomes the cell's lowest hydride or, where that was searched, its lowest hydroxyl beside two trapped electrons, which are assumed not to move. It counts H's own three modes in each. A hydride can in fact hop, which may raise it by several decades where the (+1/−1) level is in the gap, while a lower form at −1 would lower it. For H⁺ in crystalline In₂O₃, HSE06's diffusivity at 450 °C was 6 times the measured one, within our bar of 30 times, but its activation energy was 44% (0.21 eV) too high, which misses our bar of 25%. In amorphous InGaZnO₄, HSE06's diffusivity (a geometric mean of eight cells) was off from four measured ones by a factor of 12 (from the logarithms' root mean square), within the bar of 30, being about 12 times too low at 100 °C and 19 times too high at 400. Its activation energy was 54% (0.44 eV) over the slope through those four, which misses the bar of 25%, and the other methods' were 46 to 68% over. The search was widened after the first comparison, in which HSE06 had a factor of 14 and 61%. The four are from one study, by way of a later paper's figure, of films rich in H whose ratio we took to be 1:1:1, and don't lie on one line: deuterium's slope up to 200 °C is 0.89 eV, and H's from 300 °C is 1.29. In crystalline ZnO, where we set no bar as measured slopes disagree, HSE06's diffusivity at 300 °C was about 85 times two measured ones, which traps may lower. Models of films' anneals and transistors' drift that were built on like calculations have missed their tests against measurements."], "members": [{"member": "In:Ga:Zn = 1:0:2, cooled at 10 K/ps", "note": "7 cells have it, and the standard error is about 0.3.", "r²SCAN": -11.4, "HSE06": -11.5, "DD-PBE0": -11.5, "HISS": -11.9, "HSE06, relaxed": -11.5}, {"member": "In:Ga:Zn = 1:1:4, cooled at 10 K/ps", "note": "6 cells have it, and the standard error is about 0.5.", "r²SCAN": -10.7, "HSE06": -11.1, "DD-PBE0": -12.4, "HISS": -13.5, "HSE06, relaxed": -11.2}, {"member": "In:Ga:Zn = 0:1:2, cooled at 30 K/ps", "note": "7 cells have it, and the standard error is about 0.7.", "r²SCAN": -12.4, "HSE06": -12.8, "DD-PBE0": -16.0, "HISS": -15.2, "HSE06, relaxed": -12.8}], "agreement": {"margin": 0.93, "all methods": {"on_each_member's_sign": {"agree": 3, "disagree": 0}, "on_each_pair's_order": {"agree": 2, "disagree": 0, "too_close_to_tell": 1}}, "HSE06 against r²SCAN": {"on_each_member's_sign": {"agree": 3, "disagree": 0}, "on_each_pair's_order": {"agree": 2, "disagree": 0, "too_close_to_tell": 1}, "mean_difference": -0.3, "mean_absolute_difference_as_percent_of_the_mean_size": 2.6, "mean_absolute_difference_in_changes_between_members_as_percent_of_their_mean_size": 17.6}, "DD-PBE0 against r²SCAN": {"on_each_member's_sign": {"agree": 3, "disagree": 0}, "on_each_pair's_order": {"agree": 2, "disagree": 0, "too_close_to_tell": 1}, "mean_difference": -1.8, "mean_absolute_difference_as_percent_of_the_mean_size": 15.7, "mean_absolute_difference_in_changes_between_members_as_percent_of_their_mean_size": 205.9}, "HISS against r²SCAN": {"on_each_member's_sign": {"agree": 3, "disagree": 0}, "on_each_pair's_order": {"agree": 2, "disagree": 0, "too_close_to_tell": 1}, "mean_difference": -2.03, "mean_absolute_difference_as_percent_of_the_mean_size": 17.7, "mean_absolute_difference_in_changes_between_members_as_percent_of_their_mean_size": 135.3}, "HSE06, relaxed against r²SCAN": {"on_each_member's_sign": {"agree": 3, "disagree": 0}, "on_each_pair's_order": {"agree": 2, "disagree": 0, "too_close_to_tell": 1}, "mean_difference": -0.333, "mean_absolute_difference_as_percent_of_the_mean_size": 2.9, "mean_absolute_difference_in_changes_between_members_as_percent_of_their_mean_size": 23.5}}}]}